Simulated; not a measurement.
{"material": "amorphous SiO₂/largely crystalline HfO₂ with an oxide layer of 50% V and 50% W", "family": "dipole layers between amorphous silica and largely crystalline hafnia", "design": {"dopant": "V", "codopant": "W", "share": 50}, "added_cations_1e14_per_cm2": {"V": 3.63, "W": 3.63}, "method": "Learned potentials made this structure. NEP89 quenched the two films, and PET-MAD relaxed them, and then, with every mass set to 25 u, melted the middle of the stack at 5000 K, held it at 3200 K for 4.5 ps, cooled it to 1400 K in 9 ps and then to 100 K, and relaxed it. r²SCAN at 500 eV (PAW, Γ point, dipole correction) then relaxed it for up to 12 steps, towards 0.12 eV/Å. Atoms tagged 0 stayed where the potentials put them, and those tagged 2 moved as one body. The undoped stacks' and crystalline oxides' values were calculated beforehand in the DFT code, with the same PAW files. A threshold shift is the vacuum step of a blank, which is the same stack with a layer of HfO₂, less this stack's. Each film's order is measured by the strongest Bragg peak of its outermost 12 cations, which is 1 in a perfect crystal. With only that many atoms, even a glass has a sizeable peak by chance. They are mostly atoms that are held during the melt, so either film can be less ordered nearer the layer. A cell counts only if a chain of bonds to oxygen joins the silica to the hafnia. By our own rule, a bond is within 1.25 times the sum of two covalent radii, or 3.1 Å for Ag, Cd, Hg, Tl, Pb, Bi and Po. This test wasn't applied to the blank's cells, or to those of the check against measurements.", "check_against_measurements": "This method missed its check: for six elements, differences between mean shifts were 0.32 V off, where 0.25 was allowed and predicting no change gives 0.44. That supports a large change's direction, and not its size. The other quantities are unchecked. No measured shift was compared for V. No measured shift was compared for W.", "limits": "There is no silicon channel, gate metal or fixed charge, and the layer was put at the interface by hand. The potentials have no explicit long-range electrostatics. PET-MAD's energies favour large dipoles more than r²SCAN's do, so it probably exaggerates differences between layers. The slab's free faces can set its gap. The melt's height is fixed by an assumed volume for each oxide, which the added thickness mostly repeats.", "zero_of_the_shifts": "The blank only adds HfO₂ to HfO₂, which should shift nothing, yet its vacuum step lies 0.26 ± 0.05 V from that of the stack with no layer, for an unknown cause. So the zero of these shifts is unsure by about that much, and those from the blank were mostly more negative than the measured ones. This layer's mean shift is negative from the blank and positive from the stack with no layer, so the calculation doesn't show which way it moves a threshold.", "threshold_shift_of_all_cells_V": {"mean": -0.227, "standard_error": 0.069, "cells": 107, "mean_from_the_stack_with_no_layer": 0.031}, "r2SCAN": {"vacuum_step_hafnia_less_silica_eV": -1.625, "slab_gap_eV": 1.791, "highest_filled_state_shares": {"O": 0.95, "Si": 0.0, "Hf": 0.04, "V": 0.0, "W": 0.0}, "lowest_empty_state_shares": {"O": 0.23, "Si": 0.0, "Hf": 0.02, "V": 0.73, "W": 0.02}, "threshold_shift_V": 0.609, "largest_force_left_eV_per_angstrom": 0.102, "dopants": {"V": {"effective_coordination_number": 3.86, "oxygen_bond_angstrom": 1.717, "share_of_its_oxygens_on_Si": 0.14, "share_of_its_oxygens_on_Hf": 0.36}, "W": {"effective_coordination_number": 4.7, "oxygen_bond_angstrom": 1.844, "share_of_its_oxygens_on_Si": 0.1, "share_of_its_oxygens_on_Hf": 0.62}}, "strongest_Bragg_peak_of_the_outermost": {"Hf": 1.0, "Si": 0.58}, "fewest_bonds_to_cut_to_part_the_films": 4, "Si_O_Si_bridges": 46, "oxygens_on_one_Si": 4, "O_O_bonds": 0}, "structure_from_the_learned_potentials": {"cell_angstrom": [10.5, 10.5, 31.0], "elements": "O Si O O O Si Si Si Si O O Si O O O O Si O O O O O O Si O Si O O O O O Si O O O O Si O O Si O O Si O Si Si O O O Si Si Si Si O Si Si O Si O O O Si Si O O O O O O O O O O Hf O O O Hf Hf Hf O O O Hf O O O O Hf Hf Hf Hf O Hf Hf O O O O O Hf Hf O O O Hf Hf Hf O O O O O O O Hf O O O O O O O Hf O O Hf Hf Hf O O Hf O O O O Hf O O O O O O Hf O O O V W O O O W O W O W O O O O O O O O O V V O O O O O V", "tags": "100111011111110000011000110101110111101010111000010100011101000001110001222211122121211111112122112221212221222211121112211212122111221122112212111111111111111111111111111111", "positions_angstrom": [[5.8, 0.729, 11.22], [4.524, 10.298, 6.119], [1.972, 4.996, 6.665], [3.331, 0.105, 10.034], [3.112, 4.765, 11.518], [5.164, 2.11, 11.737], [3.104, 3.962, 7.235], [1.677, 7.573, 14.007], [5.997, 9.635, 11.21], [0.865, 8.465, 10.579], [0.09, 7.515, 14.425], [0.856, 9.476, 11.85], [2.294, 2.596, 10.23], [7.535, 2.977, 10.541], [4.598, 0.019, 7.757], [3.506, 0.895, 5.455], [0.924, 6.164, 7.13], [7.426, 4.479, 6.512], [9.435, 8.549, 8.829], [2.209, 6.174, 13.45], [7.556, 9.483, 11.512], [1.912, 10.171, 7.06], [0.801, 6.593, 8.699], [9.848, 1.529, 6.463], [1.802, 8.795, 12.975], [8.193, 5.979, 11.691], [3.828, 8.836, 5.894], [8.557, 1.56, 12.351], [4.62, 3.964, 6.568], [8.162, 1.741, 17.108], [4.829, 6.219, 12.839], [10.357, 7.508, 9.728], [3.237, 8.404, 8.413], [6.243, 2.842, 12.714], [7.387, 6.949, 12.724], [5.802, 7.916, 14.657], [2.665, 1.214, 11.012], [7.57, 10.186, 7.712], [8.482, 4.489, 12.399], [2.565, 8.672, 6.939], [9.862, 9.754, 12.371], [9.697, 3.078, 6.869], [7.797, 2.986, 12.143], [5.281, 8.704, 12.313], [5.861, 7.411, 13.104], [2.15, 1.126, 6.338], [9.974, 0.565, 7.776], [9.91, 5.659, 6.746], [6.497, 2.114, 7.099], [3.37, 3.838, 10.196], [7.138, 0.727, 6.528], [8.717, 0.116, 11.609], [8.919, 4.444, 7.218], [8.658, 4.427, 8.836], [4.135, 9.626, 9.041], [7.316, 4.314, 9.694], [5.454, 9.075, 9.788], [3.514, 5.306, 13.009], [6.092, 4.233, 8.714], [1.368, 0.481, 11.571], [2.488, 2.455, 7.234], [8.942, 10.105, 8.594], [6.124, 3.7, 7.171], [1.508, 7.546, 6.456], [8.492, 1.073, 5.684], [7.083, 5.646, 10.561], [8.987, 0.365, 10.027], [9.467, 6.665, 10.873], [3.309, 4.565, 8.7], [6.03, 0.002, 5.583], [0.724, 1.404, 5.606], [4.797, 3.114, 10.51], [3.57, 2.701, 23.727], [5.32, 3.817, 24.008], [0.073, 5.227, 23.526], [5.313, 5.188, 25.477], [1.844, 9.197, 21.911], [6.95, 10.483, 21.136], [5.467, 2.982, 19.945], [7.073, 1.234, 25.118], [7.071, 10.478, 23.536], [8.759, 4.26, 21.901], [1.819, 10.438, 25.49], [6.602, 5.64, 17.893], [7.068, 7.951, 23.718], [3.486, 3.633, 20.07], [2.966, 10.418, 16.724], [2.094, 1.147, 21.33], [1.865, 7.89, 20.225], [7.202, 0.233, 18.121], [10.473, 5.324, 21.407], [1.465, 2.68, 20.241], [3.558, 5.228, 23.526], [7.16, 5.657, 21.501], [8.824, 3.816, 24.011], [8.817, 5.191, 25.478], [7.002, 7.636, 20.574], [5.386, 4.077, 21.814], [8.826, 10.438, 25.488], [5.321, 10.439, 25.491], [5.318, 9.069, 24.018], [3.525, 5.228, 21.382], [3.567, 10.477, 23.534], [10.331, 3.814, 17.083], [0.073, 2.701, 23.729], [3.564, 6.479, 25.112], [1.821, 3.818, 24.014], [0.127, 10.472, 21.401], [0.072, 10.479, 23.53], [0.066, 7.953, 23.721], [5.324, 2.381, 25.537], [1.813, 7.632, 25.541], [0.177, 4.2, 19.648], [5.191, 6.58, 21.563], [1.747, 6.439, 21.613], [3.572, 1.232, 25.118], [1.974, 5.17, 17.88], [8.783, 9.633, 21.886], [7.469, 10.161, 14.279], [1.823, 2.381, 25.545], [5.318, 7.629, 25.54], [1.682, 3.954, 21.88], [10.265, 1.669, 20.568], [7.065, 6.482, 25.107], [1.823, 1.833, 18.389], [7.063, 5.227, 23.522], [3.71, 0.053, 21.494], [8.818, 9.069, 24.014], [0.072, 1.23, 25.118], [5.398, 5.654, 16.117], [7.012, 1.575, 19.702], [8.948, 7.944, 19.782], [7.074, 2.702, 23.724], [8.814, 7.631, 25.538], [5.913, 10.064, 16.616], [10.306, 6.536, 16.843], [1.816, 9.069, 24.015], [3.566, 7.952, 23.727], [0.237, 9.103, 19.92], [5.392, 3.839, 17.822], [1.817, 5.189, 25.488], [8.822, 2.382, 25.544], [5.373, 9.243, 21.895], [0.066, 6.483, 25.111], [0.242, 6.618, 19.462], [8.157, 7.43, 15.392], [4.488, 1.445, 18.618], [0.436, 5.242, 18.159], [6.983, 9.1, 15.508], [2.547, 7.926, 15.351], [8.191, 6.771, 18.406], [6.732, 4.722, 19.739], [4.878, 3.947, 15.89], [9.023, 6.73, 21.436], [8.782, 3.242, 16.303], [3.679, 1.626, 12.251], [5.144, 7.906, 20.103], [8.348, 9.312, 16.839], [9.121, 2.992, 14.65], [5.895, 9.663, 19.522], [7.875, 4.756, 16.576], [8.314, 9.875, 19.483], [0.381, 9.216, 16.429], [3.572, 9.104, 20.054], [5.212, 1.341, 21.355], [2.177, 8.105, 18.073], [9.72, 7.791, 15.933], [2.038, 8.936, 16.683], [3.469, 2.713, 16.389], [3.893, 4.278, 14.236], [6.234, 3.047, 15.37], [3.564, 6.663, 19.892], [5.501, 7.297, 18.447], [3.217, 1.465, 17.546]]}, "structure_after_r2SCAN": {"cell_angstrom": [10.5, 10.5, 31.0], "elements": "O Si O O O Si Si Si Si O O Si O O O O Si O O O O O O Si O Si O O O O O Si O O O O Si O O Si O O Si O Si Si O O O Si Si Si Si O Si Si O Si O O O Si Si O O O O O O O O O O Hf O O O Hf Hf Hf O O O Hf O O O O Hf Hf Hf Hf O Hf Hf O O O O O Hf Hf O O O Hf Hf Hf O O O O O O O Hf O O O O O O O Hf O O Hf Hf Hf O O Hf O O O O Hf O O O O O O Hf O O O V W O O O W O W O W O O O O O O O O O V V O O O O O V", "tags": "100111011111110000011000110101110111101010111000010100011101000001110001222211122121211111112122112221212221222211121112211212122111221122112212111111111111111111111111111111", "positions_angstrom": [[5.78, 0.633, 11.337], [4.524, 10.298, 6.119], [1.972, 4.996, 6.665], [3.329, 0.107, 10.03], [3.234, 4.7, 11.509], [5.139, 2.048, 11.73], [3.104, 3.962, 7.235], [1.707, 7.495, 14.023], [5.996, 9.547, 11.231], [0.851, 8.441, 10.609], [0.137, 7.265, 14.449], [0.838, 9.446, 11.883], [2.259, 2.587, 10.236], [7.527, 2.937, 10.512], [4.598, 0.019, 7.757], [3.506, 0.895, 5.455], [0.924, 6.164, 7.13], [7.426, 4.479, 6.512], [9.435, 8.549, 8.829], [2.318, 6.171, 13.384], [7.564, 9.418, 11.498], [1.912, 10.171, 7.06], [0.801, 6.593, 8.699], [9.848, 1.529, 6.463], [1.749, 8.767, 13.04], [8.228, 5.924, 11.693], [3.828, 8.836, 5.894], [8.514, 1.515, 12.354], [4.62, 3.964, 6.568], [8.141, 1.636, 17.214], [4.961, 6.057, 12.923], [10.353, 7.5, 9.728], [3.237, 8.404, 8.413], [6.215, 2.831, 12.676], [7.466, 6.892, 12.758], [5.845, 7.85, 14.675], [2.64, 1.2, 11.01], [7.57, 10.186, 7.712], [8.501, 4.422, 12.383], [2.565, 8.672, 6.939], [9.845, 9.734, 12.399], [9.697, 3.078, 6.869], [7.775, 2.944, 12.116], [5.314, 8.558, 12.305], [5.93, 7.307, 13.134], [2.15, 1.126, 6.338], [9.974, 0.565, 7.776], [9.91, 5.659, 6.746], [6.497, 2.114, 7.099], [3.389, 3.78, 10.168], [7.138, 0.727, 6.528], [8.7, 0.074, 11.612], [8.919, 4.444, 7.218], [8.658, 4.427, 8.836], [4.135, 9.626, 9.041], [7.319, 4.292, 9.689], [5.44, 9.054, 9.795], [3.585, 5.228, 13.01], [6.092, 4.233, 8.714], [1.363, 0.441, 11.584], [2.488, 2.455, 7.234], [8.942, 10.105, 8.594], [6.124, 3.7, 7.171], [1.508, 7.546, 6.456], [8.492, 1.073, 5.684], [7.087, 5.603, 10.59], [8.982, 0.345, 10.038], [9.479, 6.622, 10.856], [3.309, 4.565, 8.7], [6.03, 0.002, 5.583], [0.724, 1.404, 5.606], [4.783, 2.962, 10.425], [3.376, 2.589, 23.802], [5.126, 3.706, 24.084], [-0.121, 5.116, 23.602], [5.119, 5.077, 25.553], [1.657, 9.085, 21.982], [6.763, 10.354, 21.191], [5.279, 2.874, 20.016], [6.879, 1.123, 25.193], [6.876, 10.366, 23.611], [8.57, 4.146, 21.974], [1.625, 10.327, 25.565], [6.451, 5.497, 17.956], [6.873, 7.84, 23.794], [3.302, 3.536, 20.138], [2.861, 10.356, 16.77], [1.906, 1.02, 21.363], [1.691, 7.792, 20.303], [7.103, 0.145, 18.19], [10.288, 5.208, 21.486], [1.261, 2.562, 20.302], [3.364, 5.117, 23.602], [6.977, 5.548, 21.577], [8.63, 3.705, 24.086], [8.623, 5.08, 25.554], [6.827, 7.544, 20.654], [5.194, 3.969, 21.889], [8.631, 10.327, 25.563], [5.126, 10.328, 25.566], [5.124, 8.958, 24.094], [3.335, 5.119, 21.452], [3.373, 10.365, 23.61], [10.3, 3.758, 17.127], [-0.122, 2.59, 23.804], [3.37, 6.368, 25.187], [1.626, 3.707, 24.09], [-0.064, 10.359, 21.472], [-0.122, 10.367, 23.606], [-0.128, 7.841, 23.797], [5.13, 2.27, 25.613], [1.618, 7.52, 25.617], [0.002, 4.104, 19.713], [5.007, 6.483, 21.635], [1.561, 6.329, 21.683], [3.377, 1.12, 25.193], [1.867, 5.122, 18.032], [8.598, 9.513, 21.959], [7.52, 10.103, 14.327], [1.629, 2.27, 25.62], [5.124, 7.517, 25.615], [1.49, 3.83, 21.947], [10.065, 1.56, 20.641], [6.871, 6.37, 25.182], [1.614, 1.74, 18.437], [6.869, 5.116, 23.598], [3.527, -0.058, 21.575], [8.624, 8.958, 24.09], [-0.122, 1.119, 25.194], [5.31, 5.525, 16.165], [6.82, 1.459, 19.744], [8.767, 7.821, 19.844], [6.88, 2.591, 23.8], [8.62, 7.52, 25.614], [5.883, 10.008, 16.63], [10.218, 6.494, 16.954], [1.622, 8.958, 24.09], [3.372, 7.841, 23.803], [0.055, 8.992, 19.991], [5.247, 3.71, 17.869], [1.623, 5.078, 25.564], [8.627, 2.27, 25.62], [5.183, 9.136, 21.964], [-0.128, 6.372, 25.187], [0.079, 6.518, 19.542], [8.164, 7.37, 15.4], [4.27, 1.37, 18.692], [0.318, 5.178, 18.252], [6.992, 9.05, 15.55], [2.547, 7.845, 15.392], [8.021, 6.616, 18.491], [6.543, 4.601, 19.82], [4.744, 3.828, 15.925], [8.842, 6.613, 21.502], [8.75, 3.134, 16.394], [3.645, 1.622, 12.254], [4.97, 7.79, 20.154], [8.303, 9.208, 16.917], [9.027, 2.894, 14.728], [5.72, 9.548, 19.566], [7.759, 4.583, 16.673], [8.149, 9.764, 19.569], [0.336, 9.144, 16.302], [3.403, 8.996, 20.126], [5.023, 1.224, 21.409], [2.004, 8.057, 18.118], [9.735, 7.686, 15.911], [1.975, 8.859, 16.701], [3.288, 2.656, 16.44], [3.825, 4.18, 14.254], [6.058, 2.87, 15.414], [3.379, 6.558, 19.962], [5.339, 7.156, 18.521], [3.025, 1.409, 17.599]]}, "notes_on_the_results": {"note": "This is one small cell. Its step scatters from cell to cell by 0.6 to 1.2 V, depending on the layer, so only the mean of many is a prediction. A state's shares are as the DFT code divides it among the atoms, and another division would give other shares. In 26 of the 107 cells in the mean, cutting 3 bonds or fewer would part the two films. The other 81 have a mean shift of −0.27 ± 0.08 V."}, "run_times": ["melt and quench of 2 cells with the learned potential PET-MAD, 64 runs (174 atoms): 2,150 to 5,982 s each on 4 vCPUs (AMD EPYC, Intel Xeon).", "r²SCAN relaxation, 128 runs (174 atoms): 134 to 1,128 s each on 16 vCPUs (AMD EPYC, Intel Xeon).", "HSE06 single point (174 atoms): 727 s on 16 vCPUs (AMD EPYC)."]}